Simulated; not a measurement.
{"formula": "MoPd2Au", "space_group": "R3m", "property": "Mössbauer parameters", "of": {"nucleus": "197Au"}, "method": {"name": "r²SCAN", "program": "dft", "known_error": "Those of linear gold(I) were 11 to 38% too small, and those of square-planar gold(III) up to 1.9 mm/s off, most of all where the measured one is near zero."}, "notes": ["Spin–orbit coupling is left out, which can move the gradients at and beside Au. In our tests it moved some heavy elements' by next to nothing, and Bi's in Bi₂Se₃ by over half."], "structure": {"cell": {"a": 2.82, "c": 27.311}, "sites": [["Mo", "3a", 0, 0, 0], ["Pd", "3a", 0, 0, 0.2547], ["Pd", "3a", 0, 0, 0.4121], ["Au", "3a", 0, 0, 0.8333]], "relaxed_in": "r²SCAN", "starting_structure": "a calculated one from the Alexandria database"}, "values": {"sites": {"Au": {"isomer_shift_mm_per_s": null, "quadrupole_splitting_mm_per_s": 1.16, "Vzz_1e21_V_per_m2": 10.9, "asymmetry": 0, "Vzz_axis": "along c"}}}, "ground_state": {"method": "r²SCAN", "program": "dft", "energy_above_hull_meV_per_atom": 39, "magnetic_order": "none"}, "notes_on_the_results": {"notes": ["The parameters are for atoms at rest. Velocities are for the γ ray of 77.3 keV. The splitting has the sign of eQVzz, for the ground level's tabulated quadrupole moment Q of +547 mb (Stone, IAEA, INDC(NDS)-0833, 2021).", "At Au the isomer shift comes out as +0.53 mm/s.", "By Löwdin's projections in the DFT code, Au's d orbitals hold 9.74 electrons, and dxy + dx²−y² − (dxz + dyz)/2 − dz² is −0.01, with z along the axis of Vzz. These counts move charge from anions to cations, so they compare only between sites with like neighbours, and to about 0.03 electron. A positive imbalance makes Vzz more positive, but uneven p orbitals, which aren't counted, often outweigh it.", "The isomer shift is against a source in Pt, from the density at the nucleus by a straight line that is fitted to the measured shifts of 12 sites. It misses those by nearly a fifth of their range, so the shift isn't given as a value."]}, "run_times": {"this_property": ["r²SCAN single point with electric field gradients (4 atoms, 16,000 k-points): 3.5 min on 4 vCPUs (Intel Xeon).", "r²SCAN single point with electric field gradients on a coarser k-mesh as a check (4 atoms, 6,912 k-points): 2.1 min on 4 vCPUs (Intel Xeon).", "r²SCAN single point (4 atoms, 3,456 k-points): 52 s on 4 vCPUs (Intel Xeon).", "Together these used 26 vCPU-minutes."]}}